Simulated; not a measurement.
{"formula": "MgAs4", "space_group": "P4_12_12", "property": "lattice thermal conductivity", "of": {"temperature_K": 600}, "method": {"name": "the phonons' Boltzmann equation with three-phonon, four-phonon and isotope scattering, and wave-like tunnelling between branches, on forces from r²SCAN", "program": "The DFT code, phono3py 4.13 and FourPhonon 1.3, with our own scripts for the force constants", "known_error": "In our test of r²SCAN near 300 K on 44 crystals that are bonded in three dimensions, it lay typically 13% above single crystals' measured values and 50% above polycrystals', and one in ten was off by a factor of 2."}, "notes": ["The conductivity is a mean over directions, for the perfect lattice as it is at 0 K, whether or not that survives to this temperature.", "The force constants were fitted to the forces in 70 randomly displaced supercells, with Born charges found by perturbation theory with r²SCAN.", "The strongest bonds set the cubic forces' share, which says little of a loosely held atom.", "The carriers' medians are weighted by the heat that each mode carries, and that of the free path needn't be the product of the other two. These medians follow whichever modes still carry the heat, so more scattering can raise them.", "Branches are counted from the lowest at each wavevector.", "The phonons' mesh has 363 wavevectors, and a listed mode's share of the heat is that of all its equivalent wavevectors together. The modes nearest Γ also stand for the longer waves that the mesh misses, so their shares, and those of the lowest frequencies, depend on the mesh.", "Tunnelling between branches is in the conductivity, and is left out of the shares of the heat and of the medians.", "An element's sites are numbered in the order in which the structure lists them.", "Wavevectors q are in the reciprocal axes of the conventional cell.", "The remaining notes are on the crystal's structure and ground state.", "The gap in r²SCAN is typically 20 to 30% too narrow, by our tests."], "values": {"conductivity_W_per_m_K": 1.5, "conductivity_by_axis_W_per_m_K": {"a": 1.6, "b": 1.6, "c": 1.3}, "isotopically_pure_conductivity_W_per_m_K": 1.5, "conductivity_in_100_nm_grains_W_per_m_K": 1.2, "conductivity_by_axis_within_one_100_nm_grain_W_per_m_K": {"a": 1.2, "b": 1.2, "c": 1.1}, "frequency_below_which_heat_is_carried_in_100_nm_grains_cm-1": {"50%": 47, "90%": 84}, "percent_of_heat_by_the_lowest_three_branches_in_100_nm_grains": 63, "lattice_thermal_diffusivity_mm2_per_s": 0.86, "isochoric_heat_capacity_MJ_per_m3_K": 1.73, "heat_carriers": {"median_free_path_nm": 20, "median_speed_km_per_s": 2.1, "median_lifetime_ps": 9.4, "percent_of_heat_capacity_that_carries_half_the_heat": 0.92}, "frequency_below_which_heat_is_carried_cm-1": {"50%": 43, "90%": 76}, "percent_of_heat_by_frequency_cm-1": {"0 to 20": 11, "20 to 40": 32, "40 to 60": 34, "60 to 80": 14, "80 to 100": 3, "100 to 120": 2, "over 120": 4}, "percent_of_heat_by_branch": {"1": 36, "2": 17, "3": 16, "4": 7, "5": 8, "6": 4, "7 to 60": 12}, "modes_that_carry_the_most_heat": [{"branch": 1, "at": "q = (1/11, 1/11, 0)", "equivalent_wavevectors": 4, "frequency_cm-1": 17, "speed_km_per_s": 2.1, "lifetime_ps": 130, "percent_of_heat": 5.9}, {"branch": 3, "at": "q = (1/11, 0, 0)", "equivalent_wavevectors": 4, "frequency_cm-1": 23, "speed_km_per_s": 4.0, "lifetime_ps": 27, "percent_of_heat": 5.4}, {"branch": 1, "at": "q = (1/11, 0, 1/3)", "equivalent_wavevectors": 8, "frequency_cm-1": 22, "speed_km_per_s": 2.3, "lifetime_ps": 31, "percent_of_heat": 4.4}, {"branch": 1, "at": "q = (2/11, 1/11, 1/3)", "equivalent_wavevectors": 16, "frequency_cm-1": 32, "speed_km_per_s": 2.2, "lifetime_ps": 16, "percent_of_heat": 2.8}, {"branch": 1, "at": "q = (1/11, 0, 0)", "equivalent_wavevectors": 4, "frequency_cm-1": 14, "speed_km_per_s": 2.5, "lifetime_ps": 25, "percent_of_heat": 2.0}, {"branch": 2, "at": "q = (1/11, 0, 1/3)", "equivalent_wavevectors": 8, "frequency_cm-1": 24, "speed_km_per_s": 2.6, "lifetime_ps": 10, "percent_of_heat": 1.8}, {"branch": 1, "at": "q = (2/11, 0, 1/3)", "equivalent_wavevectors": 8, "frequency_cm-1": 31, "speed_km_per_s": 2.3, "lifetime_ps": 19, "percent_of_heat": 1.8}, {"branch": 1, "at": "q = (1/11, 1/11, 1/3)", "equivalent_wavevectors": 8, "frequency_cm-1": 24, "speed_km_per_s": 2.1, "lifetime_ps": 17, "percent_of_heat": 1.8}], "heat_capacity_weighted_anharmonic_linewidth_percent_of_frequency": 3.2, "that_linewidth_without_four_phonon_scattering_percent": 1.9, "cubic_forces_at_classical_thermal_displacements_percent_of_harmonic": 23, "four_phonon_percent_of_heat_carrying_phonons_scattering": 12, "tunnelling_percent_of_conductivity": 14}, "structure": {"cell": {"a": 5.435, "c": 15.895}, "sites": [["Mg", "4a", 0.1974, 0.1974, 0], ["As", "8b", 0.0205, 0.9007, 0.1251], ["As", "8b", 0.0692, 0.676, 0.7975]], "relaxed_in": "r²SCAN", "starting_structure": "a measured one from the Crystallography Open Database"}, "ground_state": {"method": "r²SCAN", "program": "dft", "energy_above_hull_meV_per_atom": 0, "magnetic_order": "none"}, "notes_on_the_results": {"notes": ["The conductivity would be 13% higher without four-phonon scattering, and unchanged in the relaxation-time approximation.", "Our own correction for the longest sound waves, which phono3py's mesh samples poorly, gives 10% of the conductivity.", "The grains' walls are taken to scatter every phonon. The conductivity in grains includes 0.21 W/(m K) of tunnelling, which was calculated again with the walls' scattering added to the modes' widths. The values by axis within one grain include tunnelling.", "Tunnelling isn't calculated again for the mean values without four-phonon scattering and with one isotope of each element, but is held at 0.21 W/(m K).", "By the fitted force constants, the lowest optical mode at Γ is 45 cm⁻¹, moving the atoms mostly perpendicular to c, with 95% of its kinetic energy on As (56% on As1 and 39% on As2); and the lowest mode of the waves that double the cell, at Z, is 26 cm⁻¹, moving the atoms mostly perpendicular to c, with 92% of its kinetic energy on As (47% on As2 and 45% on As1). Under 40 cm⁻¹ the fit can be off by tens of cm⁻¹, and can hide a weak instability. A mode can be low because its atoms are heavy, so these shares needn't show which atom is held most loosely.", "A separate calculation of its harmonic spectrum, by frozen waves, found no imaginary mode at its own wavevectors."]}, "run_times": {"this_property": ["Drawing of randomly displaced supercells: 2 s on 4 vCPUs (AMD EPYC).", "r²SCAN single point, 74 runs: from 13 s (60 atoms, 3 k-points) to 59 s (100 atoms, 4 k-points) on 16 vCPUs (AMD EPYC), summing to 41 min.", "r²SCAN DFPT permittivity and Born charges with their ground state (20 atoms, 50 k-points, further k-points of its own for the field's response): 73 s on 16 vCPUs (AMD EPYC).", "phono3py and FourPhonon, phonon Boltzmann transport with three-phonon scattering and randomly sampled four-phonon processes, after a fit of force constants to given forces (20 atoms, 363 three-phonon q-points): 3.3 min on 16 vCPUs (Intel Xeon).", "Together these used 12 vCPU-hours."]}}